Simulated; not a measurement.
{"formula": "BiThNTe2", "space_group": "P4/nmm", "property": "effective masses", "method": {"name": "r²SCAN+rVV10 without spin–orbit coupling or phonons, as the bare bands' conductivity masses, averaged over each edge's carriers at 300 K", "program": "The DFT code and BoltzTraP2 26.3.1", "known_error": "We have no test on the bands of thorium, whose masses depend strongly on the functional."}, "notes": ["A carrier's mass is the harmonic mean over directions.", "The distance to the next band is the least at one k-point, among the states within 0.1 eV of the edge.", "Spin–orbit coupling splits a degenerate valence top, and can make the holes' density-of-states mass lighter.", "In reality an actinide's 5f bands are much changed by spin–orbit coupling and by correlation, which are left out, so the figures for any edge that is made of them are only a rough guide.", "Coordinates of k are in the reciprocal axes of the conventional cell.", "The remaining notes are on the crystal's structure and ground state.", "Without spin–orbit coupling, the gap in r²SCAN+rVV10 of a compound of Pb, Bi or Po can be far wider than the real one, as it is in PbTe and Bi₂Te₃.", "With spin–orbit coupling a gap in r²SCAN+rVV10 is usually too narrow, so it needn't be nearer the real one than the gap without."], "caution": "Some of these results are doubtful; see the notes after them.", "values": {"electron_mass_mₑ": 0.19, "electron_masses_by_direction_mₑ": {"in the ab plane": 0.12, "along c": 13}, "electron_density_of_states_mass_mₑ": 1.0, "effective_density_of_conduction_states_at_300_K_per_cm3": 2.5e+19, "conduction_bottom_at": "near k = (0.48, 0, 0.49)", "distance_to_the_next_conduction_band_eV": 0.0, "hole_mass_mₑ": 0.8, "hole_masses_by_direction_mₑ": {"in the ab plane": 0.55, "along c": 9.6}, "hole_density_of_states_mass_mₑ": 2.2, "effective_density_of_valence_states_at_300_K_per_cm3": 8e+19, "valence_top_at": "Γ", "distance_to_the_next_valence_band_eV": 0.0}, "structure": {"origin_choice": 2, "cell": {"a": 4.238, "c": 16.017}, "sites": [["Bi", "2c", 0.25, 0.25, 0.3604], ["Th", "2c", 0.25, 0.25, 0.9315], ["N", "2a", 0.75, 0.25, 0], ["Te", "2c", 0.25, 0.25, 0.1818], ["Te", "2c", 0.25, 0.25, 0.5929]], "relaxed_in": "r²SCAN+rVV10", "starting_structure": "a calculated one from the Alexandria database"}, "ground_state": {"method": "r²SCAN+rVV10", "program": "dft", "energy_above_hull_meV_per_atom": 67, "magnetic_order": "none"}, "notes_on_the_results": {"notes": ["Spin–orbit coupling, which is left out, takes much of HSE06's gap, so the real masses may be far from these, and even several times lighter.", "Two bands meet at the valence top, to within 5 meV.", "With spin–orbit coupling HSE06 leaves little or no gap, so the real crystal may be a semimetal without these band edges.", "The remaining notes are on the crystal's structure and ground state.", "Spin–orbit coupling takes the ground state's density of states at the Fermi level from 0.00 to 0.05 per eV per atom."]}, "run_times": {"this_property": ["r²SCAN+rVV10 single point with band energies, 2 runs (10 atoms, 72 k-points): 16 s (bands at 30 k-points) and 17 s (bands at 2 k-points) on 4 vCPUs (Intel Xeon).", "r²SCAN+rVV10 single point with band energies, 5 runs (10 atoms, 72 k-points): from 13 s (bands at 130 k-points) to 27 s (bands at 320 k-points) on 16 vCPUs (Intel Xeon), summing to 1.7 min.", "BoltzTraP2, band interpolation and Boltzmann transport (10 atoms, 5 bands, 620 irreducible k-points): 11 s on 4 vCPUs (AMD EPYC).", "Together these used 30 vCPU-minutes."]}}